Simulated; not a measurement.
{"formula": "Rh2(SO4)3", "space_group": "R-3", "property": "elastic stiffness", "method": {"name": "r²SCAN, from the stresses under strains of about 1% with the atoms relaxed, at 0 K", "program": "dft", "known_error": "In our tests of r²SCAN on semiconductors and insulators without moments, the bulk modulus was typically 6% from the measured one (167 crystals), and the shear modulus 4%, mostly too high (57)."}, "notes": ["The constants are the independent ones, in Voigt's notation, with x along a and y in the plane of a and b.", "The first three moduli are a polycrystal's, as Hill's means of Reuss's and Voigt's bounds, and they give the sound speeds and the Debye temperature. The hydrostatic bulk modulus is a single crystal's, in the limit of zero pressure. The minimum conductivity is Cahill's estimate of what vibrations alone would carry in the same solid fully disordered, at high temperature, and isn't the crystal's.", "An elastically stable crystal can still have unstable vibrations.", "The remaining notes are on the crystal's structure and ground state.", "In our tests on compounds of Rh, Ir, Pd, Pt or Au with oxygen or a halogen, the gap in r²SCAN was typically 30 to 50% narrower than HSE06's, which may itself be too wide."], "values": {"bulk_modulus_GPa": 74.3, "shear_modulus_GPa": 43.0, "young_modulus_GPa": 108, "poisson_ratio": 0.26, "elastically_stable": true, "elastic_constants_GPa": {"C11": 121, "C12": 39.4, "C13": 58.2, "C33": 115, "C44": 61.1, "C14": -10.4, "C15": 8.5}, "density_g_per_cm3": 3.88, "hydrostatic_bulk_modulus_GPa": 74.2, "bulk_modulus_bounds_GPa": [74.2, 74.4], "shear_modulus_bounds_GPa": [39.8, 46.1], "universal_anisotropy_index": 0.8, "bulk_over_shear_modulus": 1.73, "young_moduli_along_x_y_z_GPa": [87.3, 87.3, 73.3], "linear_compressibilities_along_x_y_z_per_TPa": [4.85, 4.85, 3.77], "longitudinal_sound_speed_km_per_s": 5.83, "transverse_sound_speed_km_per_s": 3.33, "mean_sound_speed_km_per_s": 3.7, "debye_temperature_K": 475, "minimum_lattice_thermal_conductivity_W_per_m_K": 1.3}, "measured": ["Measured: density 3.94 g/cm³."], "structure": {"cell": {"a": 8.128, "c": 22.187}, "sites": [["Rh", "6c", 0, 0, 0.1432], ["Rh", "6c", 0, 0, 0.346], ["S", "18f", 0.0021, 0.2933, 0.7495], ["O", "18f", 0.0021, 0.7873, 0.1909], ["O", "18f", 0.0529, 0.2163, 0.0869], ["O", "18f", 0.0976, 0.2357, 0.3999], ["O", "18f", 0.0963, 0.5279, 0.3701]], "relaxed_in": "r²SCAN", "starting_structure": "a calculated one from the Materials Cloud three-dimensional crystals database, as copied in the data set Massive Atomic Diversity"}, "ground_state": {"method": "r²SCAN", "program": "dft", "energy_above_hull_meV_per_atom": 0, "magnetic_order": "none"}, "run_times": {"this_property": ["r²SCAN relaxation in a fixed cell for the elastic constants, 5 runs (34 atoms, 4×4×4 k-mesh): from 12 s (2 steps) to 46 s (6 steps) on 16 vCPUs (AMD EPYC), summing to 3.0 min."]}}